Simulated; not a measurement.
{"formula": "KMg3In2", "space_group": "Immm", "property": "electric field gradients and quadrupole couplings", "method": {"name": "r²SCAN", "program": "dft", "known_error": "In our tests on 74 crystals, 83 quadrupole couplings of various elements lay typically 10% from the measured ones, and within 25% four times in five, though small ones can be far off."}, "notes": ["The gradients are for atoms at rest. Vzz is the tensor's principal value of largest size. A coupling is the size of eQVzz/h, for the isotope's tabulated quadrupole moment Q (Stone, IAEA, INDC(NDS)-0833, 2021). A site's number counts its element's sites in the structure's order.", "Spin–orbit coupling is left out, which can move the gradients at and beside In. In our tests it moved some heavy elements' by next to nothing, and Bi's in Bi₂Se₃ by over half."], "caution": "Some of these results are doubtful; see the notes after them.", "values": {"sites": {"K": {"Vzz_1e21_V_per_m2": 1.28, "asymmetry": 0.45, "isotope": "39K", "quadrupole_coupling_size_MHz": 1.86, "highest_NQR_line_MHz": 0.96}, "Mg1": {"Vzz_1e21_V_per_m2": -1.22, "asymmetry": 0.68, "isotope": "25Mg", "quadrupole_coupling_size_MHz": 5.89, "highest_NQR_line_MHz": 1.64}, "Mg2": {"Vzz_1e21_V_per_m2": -0.62, "asymmetry": 0.46, "isotope": "25Mg", "quadrupole_coupling_size_MHz": 3.0, "highest_NQR_line_MHz": 0.868}, "In1": {"Vzz_1e21_V_per_m2": 6.81, "asymmetry": 0.8, "Vzz_axis": "along a", "isotope": "115In", "quadrupole_coupling_size_MHz": 127, "highest_NQR_line_MHz": 20.1}, "In2": {"Vzz_1e21_V_per_m2": 7.32, "asymmetry": 0.22, "Vzz_axis": "along a", "isotope": "115In", "quadrupole_coupling_size_MHz": 137, "highest_NQR_line_MHz": 22.7}}}, "structure": {"cell": {"a": 4.424, "b": 8.553, "c": 17.621}, "sites": [["K", "4i", 0, 0, 0.4039], ["Mg", "4j", 0.5, 0, 0.0828], ["Mg", "8l", 0, 0.1902, 0.1788], ["In", "4g", 0, 0.1893, 0], ["In", "4j", 0.5, 0, 0.2473]], "relaxed_in": "r²SCAN", "starting_structure": "a calculated one from the Alexandria database"}, "ground_state": {"method": "r²SCAN", "program": "dft", "energy_above_hull_meV_per_atom": 26, "magnetic_order": "none"}, "notes_on_the_results": {"notes": ["At In2, a coarser mesh of k-points changes the gradient by 6%.", "By Löwdin's projections, In1's p orbital along the axis of Vzz holds 0.93 electrons, and the two across it 1.05 each on average; In2's p orbital along the axis of Vzz holds 1.05 electrons, and the two across it 1.27 each on average. These counts move charge from anions to cations, so they compare only between sites with like neighbours, and to about 0.03 electron. In our tests such counts followed large changes of a gradient, but not always those of about 10%.", "At K, Mg1 and Mg2, a coarser mesh of k-points may change the gradient by up to a quarter, or by 0.04 × 10²¹ V/m² where it is small."]}, "run_times": {"this_property": ["r²SCAN single point with electric field gradients, 2 runs (12 atoms): 16 s (288 k-points) and 19 s (648 k-points) on 16 vCPUs (Intel Xeon).", "r²SCAN single point (12 atoms, 288 k-points): 6 s on 16 vCPUs (AMD EPYC).", "Together these used 11 vCPU-minutes."]}}